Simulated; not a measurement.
{"formula": "Ti2Ta4Nb", "space_group": "P-1", "property": "optical response and colour of a metal", "method": {"name": "r²SCAN", "program": "dft", "known_error": "In our tests on 21 metals, its reflectance near 633 nm missed the measured one by 4 percentage points in the median, but by 19 to 28 in copper, TiN and AuAl₂, and in an earlier test by 38 in VN."}, "notes": ["The spectrum is that of independent particles, without local fields or spin–orbit coupling. The free electrons' damping isn't calculated, but taken as 0.1 eV. The transitions between bands are smeared by 0.1 eV, and their lifetimes, which would smooth peaks and dips, are left out.", "A reflectance is a flat surface's at normal incidence, and the colour is that of its mirror reflection in daylight. They and ε are means over polarisations. The film is free-standing and has that mean ε, and the sunlight is AM1.5G. The sphere is far smaller than the wavelength, and a value for a range is a mean over photon energy.", "The lowest plasmon is taken as the first energy at which ε₁ rises through zero with an ε₂ under 2, or under 5 if that zero is sharp. The strongest peak of energy loss can lie far higher. Over 8 eV ε₁ often grazes zero, so the plasmon can be many eV wide, and another zero could have counted. Its energy hasn't been tested against measurement."], "structure": {"cell": {"a": 2.85, "b": 7.133, "c": 7.194, "alpha": 118.89, "beta": 97.57, "gamma": 96.03}, "sites": [["Ti", "2i", 0.5014, 0.7199, 0.5707], ["Ta", "2i", 0.1396, 0.5711, 0.8543], ["Ta", "2i", 0.2561, 0.1388, 0.7162], ["Nb", "1a", 0, 0, 0]], "relaxed_in": "r²SCAN", "starting_structure": "a calculated one from the Alexandria database"}, "values": {"unscreened_plasma_energy_of_free_electrons_eV": 4.62, "least_unscreened_plasma_energy_over_polarisations_eV": 4.47, "polarisation_of_plasmon_and_onset": "none, as they are those of the mean ε", "lowest_plasmon_eV": 20.38, "interband_onset_eV": null, "reflectance_percent": {"450 nm": 48, "550 nm": 48, "633 nm": 55, "650 nm": 58}, "permittivity_at_633_nm": {"ε1": -4.6, "ε2": 13}, "interband_ε2": {"0.5 eV": 167, "0.75 eV": 83, "1 eV": 41, "1.25 eV": 24, "1.5 eV": 17, "2 eV": 12, "3 eV": 15, "5 eV": 16}, "plasmonic_quality_−ε1/ε2_at_633_nm": 0.37, "colour_CIELAB": {"L*": 75, "a*": 4, "b*": 1, "C*": 4}, "sunlight_absorbed_by_an_opaque_piece_percent": 34, "daylight_through_a_10_nm_film_percent": 31, "width_of_hyperbolic_range_eV": 0.0, "absorption_of_a_small_sphere_in_water_um2_per_um3": {"400 to 700 nm": 17, "700 to 1350 nm": 4.0}, "mean_interband_ε2_from_800_to_2500_nm": 56}, "ground_state": {"method": "r²SCAN", "program": "dft", "energy_above_hull_meV_per_atom": 44, "magnetic_order": "none"}, "notes_on_the_results": {"notes": ["The free electrons' plasma energy is 4.62 eV (4.8 at 36° from b, 4.6 at 43° from c and 4.5 at 47° from a). The mean ε₁ first rises through zero at 2.24 eV, but with an ε₂ of 14 that is too damped to count as a plasmon. The lowest zero that is sharp, or has little loss, is the plasmon at 20.38 eV.", "Up to 8 eV, the mean ε₂ of the transitions between bands has a local peak of 17 at 4.8 eV. It is already over 1 at 0.3 eV, the lowest energy that is looked at, so no onset is given. A clear window, in which it stays under 1 just above the plasmon, is looked for only where the plasmon lies under 5 eV.", "At 633 nm, depending on the polarisation, the reflectance runs from 52 to 57%, a contrast of 6 points by the unrounded values.", "The absorption of a small sphere of it in water has no strong, clear peak between 0.5 and 5 eV. The sphere's plasmon needs ε₁ near −3.5 and a small ε₂.", "From 2.11 eV to 2.40 eV, ε₁ is negative for one polarisation and positive for another, and that is the widest of several such stretches. But to count as hyperbolic it has to be larger in size than ε₂ in both, and no such range is 0.05 eV wide. Within that stretch it comes nearest at 2.25 eV, where ε is −1.4 + 13i at 11° from c and 1.5 + 14i at 6° from a."]}, "run_times": {"this_property": ["r²SCAN single point with independent-particle optics (7 atoms, 540 k-points, 119 bands, k·p interpolation between the k-points): 67 s on 16 vCPUs (AMD EPYC)."]}}